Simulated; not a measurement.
{"formula": "La2Bi2Ti3O12", "space_group": "I4/mmm", "property": "relaxed structure and formation energy", "method": {"name": "r²SCAN", "program": "dft", "known_error": "On oxides and halides in our tests, it missed measured formation enthalpies by 0.07 eV per atom and volumes by 1% on average. Its competing phases and elements may have used any of our builds. Put on one zero, their energies agreed within 0.13 meV per atom in nine of ten, but about one magnetic run in fifty ended in another state."}, "notes": ["A learned potential took the relaxation's first steps, and DFT finished it. No distortion of lower symmetry was looked for, except any that an order of spins or orbitals brings, so the crystal may be unstable against one.", "The values with spin–orbit coupling rest on a further run, with no atom moved. All the others leave it out. In our tests on four compounds of Pb, formation energies lay 0.12 eV per atom below measured enthalpies on average without the coupling, and 0.03 below with it.", "The hull is built from a list of measured and predicted phases of these elements, in the same method. Most of those were relaxed by a learned potential and then loosely by DFT, which in a few left the potential's cell as it was.", "In our tests the cohesive energies of 22 transition metals missed by 0.4 eV per atom on average, and a compound carries its elements' errors in proportion.", "Without spin–orbit coupling, which lowers free atoms of Tl, Pb, Bi and Po, the cohesive energy is too high.", "A label such as Ti1 counts that element's sites, in the structure's order.", "Our list of phases has no other structure of this formula, so none was compared.", "The relaxed crystal is itself among the listed phases, one from the Materials Project."], "values": {"formation_energy_eV_per_atom": -2.986, "energy_above_hull_meV_per_atom": 2, "cohesive_energy_eV_per_atom": 6.17, "band_gap_eV": 2.59, "gap_is_direct": false, "least_direct_gap_eV": 2.75, "density_g_per_cm3": 7.12, "volume_Å3_per_atom": 12.66, "magnetic_order": "none", "formation_energy_with_spin_orbit_eV_per_atom": -2.936, "band_gap_with_spin_orbit_eV": 2.59, "least_direct_gap_with_spin_orbit_eV": 2.7, "dimensions_of_bonding": 3, "is_polar": false, "nearest_neighbours_Å": {"Ti–O": 1.77, "Bi–O": 2.29, "La–O": 2.53}, "neighbours": {"La": "12 O (4 at 2.53, 4 at 2.71 and 4 at 2.89 Å) [LaO₁₂ cuboctahedron]", "Bi": "8 O (4 at 2.29 and 4 at 2.86 Å)", "Ti1": "6 O (4 at 1.91 and 2 at 1.93 Å) [TiO₆ octahedron]", "Ti2": "6 O (1 at 1.77, 4 at 1.96 and 1 at 2.32 Å) [TiO₆ octahedron, uneven bonds, angles 78 to 102°]", "O1": "2 Ti at 1.91 Å (180° apart) and 4 La at 2.89 Å", "O2": "4 Bi at 2.29 Å", "O3": "2 Ti at 1.93 and 2.32 Å (180° apart) and 4 La at 2.71 Å", "O4": "1 Ti at 1.77 Å and 4 Bi at 2.86 Å", "O5": "2 Ti at 1.96 Å (155° apart) and 2 La at 2.53 Å"}, "shortest_distances_of_other_pairs_Å": {"La–Ti": 3.42, "Bi–Bi": 3.7, "La–La": 3.82, "Ti–Ti": 3.82, "Bi–Ti": 3.83}, "lowest_mixture_of_other_formulas": [{"formula": "LaBi3Ti3O12", "space_group": "Pc", "share_of_atoms": 0.476, "formation_energy_eV_per_atom": -2.646, "structure_is_from": "the Materials Project"}, {"formula": "La2Ti2O7", "space_group": "P2_1", "share_of_atoms": 0.441, "formation_energy_eV_per_atom": -3.639, "structure_is_from": "the Materials Project"}, {"formula": "Bi12TiO20", "space_group": "I23", "share_of_atoms": 0.083, "formation_energy_eV_per_atom": -1.485, "structure_is_from": "the Materials Project"}], "energy_above_that_mixture_meV_per_atom": 2}, "structure": {"cell": {"a": 3.824, "c": 32.897}, "sites": [["La", "4e", 0, 0, 0.4342], ["Bi", "4e", 0, 0, 0.2883], ["Ti", "2a", 0, 0, 0], ["Ti", "4e", 0, 0, 0.1293], ["O", "4c", 0, 0.5, 0], ["O", "4d", 0, 0.5, 0.25], ["O", "4e", 0, 0, 0.0588], ["O", "4e", 0, 0, 0.183], ["O", "8g", 0, 0.5, 0.1164]], "relaxed_in": "r²SCAN", "before_relaxation": {"source": "a calculated one from the Materials Project", "space_group": "I4/mmm", "cell": {"a": 3.85, "c": 33.359}, "sites": [["La", "4e", 0, 0, 0.4349], ["Bi", "4e", 0, 0, 0.2885], ["Ti", "2a", 0, 0, 0], ["Ti", "4e", 0, 0, 0.1271], ["O", "4c", 0, 0.5, 0], ["O", "4d", 0, 0.5, 0.25], ["O", "4e", 0, 0, 0.0582], ["O", "4e", 0, 0, 0.1809], ["O", "8g", 0, 0.5, 0.1144]]}}, "notes_on_the_results": {"notes": ["Through its 12 O, La shares faces with 5 La and 8 Ti, and corners with 8 La. Through its 8 O, Bi shares faces with 4 Bi, edges with 4 Bi, and corners with 4 Bi and 4 Ti. Through its 6 O, Ti1 shares faces with 8 La, and corners with 6 Ti (Ti–O–Ti 180°). Through its 6 O, Ti2 shares faces with 4 La, and corners with 4 Bi and 5 Ti (Ti–O–Ti 155 to 180°).", "The strongest bonds, judged by their lengths, form layers, but the longer bonds between those, of which the shortest is Bi–O at 2.86 Å, add up to enough for the network to count as three-dimensional.", "The formation energy is relative to double hcp La, rhombohedral Bi, ω-Ti (lower in r²SCAN than its usual form) and O₂ molecules.", "No moments survive from a start with parallel spins.", "The band gap is indirect, from the zone-boundary point k = (0.5, 0.5, 0) to Γ. The least direct gap lies at the zone-boundary point k = (0, 0, 1). Here k is in the reciprocal axes of the conventional cell.", "Without spin–orbit coupling, a wide gap in r²SCAN of an oxide of Bi is typically within about 10% of the measured edge of absorption."]}, "run_times": {"relaxation_and_ground_state": ["r²SCAN single point, 2 runs (19 atoms): 10 s (49 k-points, spin-polarised) and 13 s (25 k-points) on 4 vCPUs.", "r²SCAN relaxation, 2 runs (19 atoms): 17 s (49 k-points, 8 steps) and 31 s (200 k-points, 2 steps) on 4 vCPUs.", "r²SCAN single point with band energies, 2 runs (19 atoms, 49 k-points): 7 s (bands at 14 k-points) and 15 s (bands at 44 k-points) on 4 vCPUs.", "r²SCAN+SOC single point with band energies (19 atoms, 25 k-points, bands at 10 k-points): 27 s on 4 vCPUs (Intel Xeon 6975P-C).", "Together these used 8.0 vCPU-minutes."]}}